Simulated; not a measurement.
{"formula": "V2Ni9Cu", "space_group": "P4/mmm", "property": "relaxed structure and formation energy", "method": {"name": "r²SCAN", "program": "dft", "known_error": "On magnetic metals in our tests, it missed measured formation enthalpies by 0.08 eV per atom and volumes by 2% on average. Its competing phases and elements may have used any of our builds. Put on one zero, their energies agreed within 0.13 meV per atom in nine of ten, but about one magnetic run in fifty ended in another state."}, "notes": ["A learned potential took the relaxation's first steps, and DFT finished it. No distortion of lower symmetry was looked for, except any that an order of spins or orbitals brings, so the crystal may be unstable against one.", "The hull is built from a list of measured and predicted phases of these elements, in the same method. Most of those were relaxed by a learned potential and then loosely by DFT, which in a few left the potential's cell as it was.", "In our tests the cohesive energies of 22 transition metals missed by 0.4 eV per atom on average, and a compound carries its elements' errors in proportion.", "The states at the Fermi level are averaged over about 0.1 eV.", "A label such as Ni1 counts that element's sites, in the structure's order.", "The formation energy is relative to bcc V, ferromagnetic fcc Ni and fcc Cu.", "Our list of phases has no other structure of this formula, so none was compared."], "caution": "Some of these results are doubtful; see the notes after them.", "values": {"formation_energy_eV_per_atom": -0.139, "energy_above_hull_meV_per_atom": 10, "cohesive_energy_eV_per_atom": 4.73, "band_gap_eV": 0.0, "states_at_fermi_level_per_eV_per_atom": 0.51, "unenhanced_sommerfeld_coefficient_mJ_per_K2_per_mol_of_atoms": 1.2, "density_g_per_cm3": 8.9, "volume_Å3_per_atom": 10.78, "magnetic_order": "ferromagnetic", "kind_of_order_is_decided_in_this_method": true, "net_moment_μB_per_formula_unit": 0.47, "dimensions_of_bonding": 3, "is_polar": false, "nearest_neighbours_Å": {"V–Ni": 2.4, "Ni–Ni": 2.46, "Ni–Cu": 2.48}, "neighbours": {"V": "12 Ni (4 at 2.40, 4 at 2.49 and 4 at 2.53 Å) [cuboctahedron]", "Ni1": "4 Cu at 2.48 Å and 8 Ni at 2.50 Å [cuboctahedron]", "Ni2": "8 Ni (4 at 2.46 and 4 at 2.48 Å) and 4 V at 2.53 Å [cuboctahedron]", "Ni3": "8 Ni (4 at 2.46 and 4 at 2.47 Å) and 4 V at 2.49 Å [cuboctahedron]", "Ni4": "2 V at 2.40 Å, 8 Ni (2 at 2.47, 4 at 2.48 and 2 at 2.50 Å) and 2 Cu at 2.50 Å [cuboctahedron]", "Cu": "12 Ni (4 at 2.48 and 8 at 2.50 Å) [cuboctahedron]"}, "shortest_distances_of_other_pairs_Å": {"V–Cu": 3.42, "V–V": 3.51, "Cu–Cu": 3.51}, "lowest_mixture_of_other_formulas": [{"formula": "VNi3", "space_group": "I4/mmm", "share_of_atoms": 0.667, "formation_energy_eV_per_atom": -0.223, "structure_is_from": "the Materials Project"}, {"formula": "Ni", "share_of_atoms": 0.25}, {"formula": "Cu", "share_of_atoms": 0.083}], "energy_above_that_mixture_meV_per_atom": 10}, "structure": {"cell": {"a": 3.513, "c": 10.486}, "sites": [["V", "2g", 0, 0, 0.326], ["Ni", "1c", 0.5, 0.5, 0], ["Ni", "2e", 0, 0.5, 0.5], ["Ni", "2h", 0.5, 0.5, 0.3355], ["Ni", "4i", 0, 0.5, 0.17], ["Cu", "1a", 0, 0, 0]], "relaxed_in": "r²SCAN", "before_relaxation": {"source": "a calculated one from the Alexandria database", "space_group": "P4/mmm", "cell": {"a": 3.553, "c": 10.62}, "sites": [["V", "2g", 0, 0, 0.3262], ["Ni", "1c", 0.5, 0.5, 0], ["Ni", "2e", 0, 0.5, 0.5], ["Ni", "2h", 0.5, 0.5, 0.3358], ["Ni", "4i", 0, 0.5, 0.1704], ["Cu", "1a", 0, 0, 0]]}}, "notes_on_the_results": {"notes": ["The relaxed crystal is itself among the listed phases, one from Alexandria.", "DFT often gives a metal weak moments that the real one lacks, so this one's may not be real."]}, "run_times": {"relaxation_and_ground_state": ["The learned potential PET-OMat, first guess at the structure, which DFT may not use (12 atoms): 9 s on 4 vCPUs (Intel Xeon).", "r²SCAN single point, 12 runs: from 7 s (12 atoms, 384 k-points, light settings) to 63 s (24 atoms, 196 k-points, spin-polarised, light settings) on 4 vCPUs, summing to 6.0 min.", "r²SCAN single point, 2 runs (spin-polarised, light settings): 63 s (24 atoms, 192 k-points) and 4.0 min (48 atoms, 128 k-points) on 16 vCPUs (AMD EPYC).", "r²SCAN relaxation (12 atoms, 288 k-points, 6 steps): 18 s on 4 vCPUs (Intel Xeon 6975P-C).", "r²SCAN single point, 2 runs (24 atoms, spin-polarised, light settings): 1.9 min (192 k-points) and 4.6 min (200 k-points) on 4 vCPUs.", "r²SCAN single point with band energies (12 atoms, 726 k-points, bands at 164 k-points, spin-polarised): 68 s on 4 vCPUs (AMD EPYC 9R45).", "Together these used 2.3 vCPU-hours."]}}